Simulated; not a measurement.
{"material": "amorphous C₄₃Si₃₉N₁₈ at 2.708 g/cm³", "family": "covalent amorphous films", "design": {"base": "C", "second": "N", "second_percent": 18, "third": "Si", "third_percent": 39, "fourth": null, "fourth_percent": 0, "packing": 96}, "nominal_atomic_percent": {"C": 43.0, "N": 18.0, "Si": 39.0}, "method": "One cell of this glass, which learned potentials quenched from the melt and DFT then relaxed. One cell's values scatter about the glass's. Springs hindered gas molecules from forming while it was hot, and where there is Si they also hinder any O from bonding to C or H. The density is an input. So fast a quench leaves far more dangling bonds than a real film has, and the composition may really crystallise or unmix. VASP then calculated the cells in r²SCAN+rVV10 at one k-point, without spin. A cell counts as relaxed if no force is over 0.15 eV/Å. A learned potential proposes how the ions follow a strain or a field, and directions in which it slides are pinned. That can leave one cell's modulus a fifth too high. The moduli are Voigt's averages, an upper bound. Neighbours are counted within 0.4 Å of the sum of their covalent radii but not across four-membered rings, and their means are over the atoms other than hydrogen. The mean bond length averages each kind of bond's median, and leaves out bonds to hydrogen. The formation energy is from the elements' crystals and molecules, whose runs had their own cutoff and k-meshes, with no correction. The electrons' responses are plain r²SCAN's. The spectrum is of independent electrons on a finer mesh, with the empty bands raised by HSE06's shift. The index is at 633 nm, from ε∞ in a finite field, with that spectrum's dispersion. A defect's absorption can pull a cell's index below √ε∞.", "check_against_measurements": {"summary": "Against measurements on deposited films, at their measured densities, this method's mean error, and its root-mean-square error in a change, were: Young's modulus 15% high and 31% (9 cases, and 4 with no value); index 31% high and 76% (10 cases, and 7 with no value); dielectric constant κ 4% low and 23% (13 cases, and 1 with no value). Over amorphous materials of all sorts, they were 1% high and 2% for 50 bond lengths, and 1% high and 13% for 53 coordination numbers. The index did no better than predicting no change. No formation energy or thermal conductivity was compared.", "properties": {"Young's modulus": {"bar": "missed, with an error in a change of 31%, against a bar of 22% and 143% for predicting no change", "least_change_taken_as_resolved": "37%"}, "dielectric constant κ": {"bar": "missed, with an error in a change of 23%, against a bar of 15% and 40% for predicting no change", "least_change_taken_as_resolved": "27%"}, "mean bond length": {"bar": "missed, with an error in a change of 2.7% among films, against a bar of 2% and 22% for predicting no change", "least_change_taken_as_resolved": "4%"}, "mean coordination number": {"bar": "missed, with an error in a change of 13% (15% among films), against a bar of 10% and 69% for predicting no change", "least_change_taken_as_resolved": "17%"}}, "failed": {"refractive index": "an error in a change of 76%, against a bar of 3.5% and 18% for predicting no change"}}, "atoms_in_the_cell": {"C": 43, "N": 18, "Si": 39}, "density_g_per_cm3": 2.708, "youngs_modulus_gpa": 258.868, "mean_coordination": 3.58, "mean_bond_length_angstrom": 1.82, "formation_energy_ev_per_atom": -0.017, "pressure_gpa": -8.564, "static_dielectric_constant": 11.905, "refractive_index": 2.7, "bulk_modulus_gpa": 143.972, "shear_modulus_gpa": 107.832, "electronic_dielectric_constant": 7.392, "hse06_gap_between_levels_at_gamma_ev": 1.102, "failures": [], "structure_from_the_learned_potential": {"cubic_cell_side_angstrom": 10.455, "positions_angstrom": {"C": [[10.02, 3.602, 8.786], [4.542, 0.402, 8.331], [0.965, 8.357, 1.914], [9.805, 9.884, 9.825], [4.703, 8.138, 5.935], [9.538, 1.121, 6.973], [2.303, 10.135, 10.434], [4.979, 4.012, 9.321], [9.315, 9.36, 4.489], [2.855, 5.447, 7.084], [8.023, 3.503, 6.766], [3.581, 8.22, 6.738], [6.077, 1.225, 6.579], [2.61, 2.583, 9.003], [0.102, 8.572, 7.279], [7.948, 4.504, 0.659], [8.456, 8.97, 1.37], [6.505, 9.442, 7.689], [9.337, 7.614, 7.097], [5.922, 0.237, 0.957], [8.678, 9.805, 0.116], [8.701, 5.706, 1.192], [8.761, 1.623, 1.655], [5.159, 1.537, 0.798], [3.305, 9.018, 0.384], [2.755, 6.293, 1.281], [0.281, 7.204, 7.959], [6.664, 10.238, 6.511], [0.667, 7.281, 9.6], [1.224, 6.79, 1.937], [6.735, 4.014, 1.148], [1.253, 4.625, 0.295], [0.745, 1.955, 0.748], [2.505, 4.917, 0.707], [5.979, 7.17, 6.052], [5.438, 9.729, 8.6], [10.006, 1.782, 1.227], [7.112, 4.325, 6.468], [4.914, 1.44, 7.489], [7.471, 2.044, 9.362], [5.972, 7.848, 0.911], [3.88, 2.019, 0.976], [3.862, 4.448, 6.436]], "N": [[0.461, 4.041, 6.104], [7.216, 1.114, 4.097], [9.978, 1.952, 4.271], [0.702, 6.707, 5.085], [8.407, 6.584, 4.183], [2.952, 5.35, 3.807], [1.495, 0.019, 5.23], [7.886, 3.861, 3.522], [5.671, 5.932, 3.322], [2.301, 2.659, 4.359], [4.35, 0.428, 4.494], [7.132, 6.718, 9.096], [0.122, 4.592, 3.423], [6.435, 8.846, 3.791], [3.728, 8.2, 3.279], [1.651, 10.452, 7.863], [2.387, 0.24, 2.692], [5.137, 3.21, 4.022]], "Si": [[6.697, 7.003, 4.303], [0.611, 3.297, 4.515], [8.442, 2.175, 3.411], [8.942, 5.197, 3.154], [1.275, 5.902, 3.616], [2.677, 9.069, 2.195], [0.109, 6.048, 0.551], [4.024, 3.136, 7.847], [10.237, 0.481, 5.23], [9.773, 8.995, 2.639], [8.651, 3.387, 9.809], [7.696, 1.723, 7.453], [0.999, 3.152, 9.723], [5.145, 9.163, 10.401], [7.531, 7.142, 0.407], [1.847, 9.332, 6.562], [2.772, 0.675, 8.938], [9.871, 3.108, 7.099], [9.593, 7.49, 5.23], [2.307, 1.069, 1.218], [7.52, 9.969, 4.793], [10.375, 10.289, 8.108], [5.609, 5.745, 8.811], [6.058, 2.884, 10.298], [2.7, 7.312, 10.116], [7.39, 7.735, 7.644], [7.608, 0.784, 0.302], [4.7, 9.143, 4.386], [6.634, 9.165, 1.958], [3.963, 6.466, 2.862], [6.237, 4.239, 3.011], [5.615, 5.349, 6.579], [5.653, 1.646, 4.727], [2.637, 0.91, 4.241], [3.586, 6.821, 8.061], [3.557, 3.902, 4.622], [0.767, 8.987, 0.032], [1.108, 5.766, 6.637], [3.549, 3.551, 10.415]]}}, "structure_relaxed_by_dft": {"cubic_cell_side_angstrom": 10.455, "positions_angstrom": {"C": [[10.01, 3.604, 8.809], [4.563, 0.401, 8.337], [1.007, 8.349, 1.943], [9.832, 9.896, 9.861], [4.717, 8.145, 5.942], [9.512, 1.112, 6.976], [2.338, 10.13, 10.45], [4.967, 3.997, 9.275], [9.323, 9.328, 4.578], [2.816, 5.402, 7.09], [8.006, 3.514, 6.742], [3.593, 8.224, 6.754], [6.093, 1.22, 6.559], [2.607, 2.57, 8.998], [0.112, 8.556, 7.301], [7.912, 4.529, 0.636], [8.589, 9.368, 1.608], [6.502, 9.412, 7.681], [9.345, 7.593, 7.132], [5.914, 0.248, 0.969], [8.729, 9.857, 0.203], [8.72, 5.719, 1.181], [8.732, 1.815, 1.55], [5.151, 1.55, 0.811], [3.359, 9.004, 0.406], [2.759, 6.302, 1.31], [0.296, 7.198, 7.999], [6.625, 10.19, 6.472], [0.673, 7.284, 9.623], [1.253, 6.787, 1.955], [6.691, 4.074, 1.122], [1.277, 4.616, 0.326], [0.761, 1.954, 0.736], [2.535, 4.928, 0.734], [5.996, 7.167, 6.041], [5.456, 9.711, 8.605], [10.005, 1.874, 1.184], [7.101, 4.336, 6.434], [4.91, 1.429, 7.485], [7.44, 2.043, 9.347], [6.197, 7.941, 0.862], [3.88, 2.056, 0.986], [3.838, 4.417, 6.405]], "N": [[0.434, 3.996, 6.107], [7.219, 1.098, 4.051], [9.945, 1.92, 4.243], [0.684, 6.674, 5.097], [8.401, 6.573, 4.194], [2.933, 5.338, 3.818], [1.487, 0.023, 5.246], [7.841, 3.873, 3.507], [5.65, 5.953, 3.318], [2.273, 2.647, 4.344], [4.346, 0.431, 4.49], [7.087, 6.559, 8.98], [0.096, 4.58, 3.429], [6.455, 8.846, 3.771], [3.746, 8.203, 3.299], [1.64, 10.433, 7.886], [2.393, 0.234, 2.698], [5.116, 3.206, 3.999]], "Si": [[6.699, 7.021, 4.288], [0.579, 3.269, 4.506], [8.419, 2.202, 3.38], [8.923, 5.205, 3.154], [1.258, 5.89, 3.631], [2.714, 9.061, 2.192], [0.138, 6.052, 0.559], [4.007, 3.107, 7.819], [10.21, 0.467, 5.258], [9.869, 9.034, 2.75], [8.626, 3.365, 9.813], [7.684, 1.712, 7.462], [1.014, 3.177, 9.712], [5.197, 9.189, 10.395], [7.39, 6.838, 0.241], [1.847, 9.328, 6.569], [2.785, 0.663, 8.942], [9.864, 3.075, 7.123], [9.588, 7.467, 5.264], [2.309, 1.065, 1.226], [7.525, 9.957, 4.798], [10.352, 10.273, 8.126], [5.524, 5.698, 8.703], [6.024, 2.888, 10.268], [2.716, 7.313, 10.124], [7.396, 7.702, 7.618], [7.602, 0.798, 0.281], [4.722, 9.154, 4.407], [6.748, 9.25, 1.986], [3.936, 6.476, 2.904], [6.19, 4.261, 3.016], [5.57, 5.329, 6.489], [5.657, 1.639, 4.711], [2.628, 0.903, 4.247], [3.537, 6.803, 8.045], [3.529, 3.886, 4.616], [0.792, 8.99, 0.063], [1.105, 5.728, 6.656], [3.531, 3.572, 10.397]]}}, "run_times": ["melt and quenches on learned NEPs in LAMMPS, and an anneal on PET-MAD-S 1.6, 6 runs (100 atoms): 4,548 to 4,763 s each on 4 vCPUs (AMD EPYC).", "r²SCAN+rVV10 relaxation in VASP, 6 runs (100 atoms): 381 to 805 s each on 16 vCPUs (AMD EPYC).", "r²SCAN response to a field in VASP, 4 runs (100 atoms): 1,232 to 2,646 s each on 16 vCPUs (AMD EPYC).", "r²SCAN+rVV10 force constants in VASP, 4 runs (100 atoms): 436 to 599 s each on 16 vCPUs (AMD EPYC, Intel Xeon).", "r²SCAN+rVV10 elastic constants in VASP, 6 runs (100 atoms): 691 to 897 s each on 16 vCPUs (AMD EPYC, Intel Xeon).", "HSE06 levels in VASP, 4 runs (100 atoms): 82 to 111 s each on 16 vCPUs (AMD EPYC, Intel Xeon).", "r²SCAN optical spectrum in VASP, 4 runs (100 atoms): 312 to 583 s each on 16 vCPUs (AMD EPYC, Intel Xeon)."]}